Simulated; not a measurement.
{"material": "AuCu₃ on O-terminated diamond(110)", "family": "contacts to diamond", "design": {"semiconductor": "diamond", "face": "(110)", "contact": "AuCu3", "termination": "O"}, "name": "AuCu₃ on O-terminated diamond(110)", "semiconductor": "diamond", "semiconductor_face": "(110)", "contact": "AuCu3", "contact_structure": "relaxed from COD 9013496", "contact_space_group": "Pm-3m", "spin": "none, so any magnetic order is left out", "terminating_element": "O", "segregated_element": null, "method": "Periodic cells of alternating semiconductor and contact, each with two interfaces and its own orientation of the contact, which takes the strain. The learned potential PET-MAD chose each cell's endings and arrangement. Our DFT code then relaxed all but the semiconductor's middle in r²SCAN (PAW, 480 eV). A barrier joins r²SCAN's Fermi level to the bulk's HSE06 band edges through the electrostatic potential in that middle, with spin–orbit coupling in the valence edge. It and the interface energy are means of the cell's two interfaces. The interface energy is against the bulk semiconductor and the strained contact, whose strain energy is the learned potential's, at the chemical potentials given, which are in the middle of any range that is left free, and against the pure element for any added atoms. That with no reservoir has each cell at the potentials that favour it least, of those that the two crystals allow. A relaxation has settled once its forces are under 0.12 eV/Å and the next step promises under 0.03 eV, or once they are under 0.35 eV/Å and two steps have gained under 0.03 eV.", "check_against_measurements": {"summary": "This method failed its comparison with measurements on such contacts. Against published hole barriers of 38 contacts on bare or terminated diamond, it was 0.62 eV off (root mean square), and 0.31 eV too high on average. The difference between two contacts or terminations was 0.66 eV off, which ties with the 0.67 eV of predicting none. Compounds and interface energies are unchecked. That comparison came before terminated faces were made to keep their order, and a rerun of most of those cases was no better. The calculated gap is 5.30 eV, against a measured 5.47 (as quoted by Baumann and Nemanich, Journal of Applied Physics 83, 2072, 1998). So these values are this method's, and aren't known to be a real contact's.", "properties": {}}, "notes": ["with one cell, the barrier is that of the arrangement found, and another search could give a different one", "every interface is clean and at 0 K; the search lets the outer 3 to 4 Å of each crystal mix, which for a reactive metal can take up most or all of the contact, as that may be only 11 Å thick", "the search is short and can miss the lowest arrangement, and the barriers have no image lowering or band bending", "the k-mesh is shifted to leave out the zone's centre, so states at a band's very edge aren't sampled; a negative barrier means that the Fermi level lies in the band, and its size is rough", "VASP supplied the band edges' small steps from the k-mesh to the true extrema, and the spin–orbit shift", "each face has one terminating atom for each of its outer atoms, and the search favoured arrangements that keep that layer on it under the contact"], "electron_barrier_eV": 3.29, "hole_barrier_eV": 2.01, "hse06_band_gap_eV": 5.3, "interface_energy_J_per_m2": 1.93, "interface_energy_with_no_reservoir_J_per_m2": 1.95, "values_are": "means over the cells", "cells_without_a_result": 0, "barrier_standard_error_eV": 0.52, "barrier_standard_error_is": "from the 0.52 eV by which such a contact's cells usually scatter", "chemical_potentials_against_the_elements_eV": {"C": 0.0, "Au": -0.08, "Cu": -0.03}, "cells": [{"contact_face": "(100)", "contact_strains_percent": [1.1, -4.7], "area_angstrom2": 53.8, "formula": "C180Au12Cu42O24", "electron_barrier_eV": 3.29, "hole_barrier_eV": 2.01, "interface_energy_J_per_m2": 1.93, "rough_electron_barriers_at_the_semiconductors_upper_and_lower_faces_from_the_field_in_its_middle_eV": [3.2, 3.38], "k_mesh": [4, 4, 1], "largest_force_eV_per_angstrom": 0.137, "relaxation_settled": true, "thickest_mixed_layer_angstrom": 0.0, "contact_atoms": 54, "contact_atoms_over_3.6_angstrom_from_the_semiconductors": 40, "structure_from_the_learned_potential": {"lattice_angstrom": [[0.0, 7.121, 0.0], [-7.553, 0.0, 0.0], [-3.593, 1.676, 34.902]], "species": ["Cu", "Cu", "Cu", "Cu", "Au", "Au", "Au", "Au", "Cu", "Cu", "Cu", "Cu", "Cu", "Cu", "O", "O", "O", "O", "O", "O", "O", "O", "O", "O", "O", "O", "C", "C", "C", "C", "C", "C", "C", "C", "C", "C", "C", "C", "C", "C", "C", "C", "C", "C", "C", "C", "C", "C", "C", "C", "C", "C", "C", "C", "C", "C", "C", "C", "C", "C", "C", "C", "C", "C", "C", "C", "C", "C", "C", "C", "C", "C", "C", "C", "C", "C", "C", "C", "C", "C", "C", "C", "C", "C", "C", "C", "C", "C", "C", "C", "C", "C", "C", "C", "C", "C", "C", "C", "C", "C", "C", "C", "C", "C", "C", "C", "C", "C", "C", "C", "C", "C", "C", "C", "C", "C", "C", "C", "C", "C", "C", "C", "C", "C", "C", "C", "C", "C", "C", "C", "C", "C", "C", "C", "C", "C", "C", "C", "C", "C", "C", "C", "C", "C", "C", "C", "C", "C", "C", "C", "C", "C", "C", "C", "C", "C", "C", "C", "C", "C", "C", "C", "C", "C", "C", "C", "C", "C", "C", "C", "C", "C", "C", "C", "C", "C", "C", "C", "C", "C", "C", "C", "C", "C", "C", "C", "C", "C", "C", "C", "C", "C", "C", "C", "C", "C", "C", "C", "C", "C", "C", "C", "C", "C", "C", "C", "O", "O", "O", "O", "O", "O", "O", "O", "O", "O", "O", "O", "Cu", "Cu", "Cu", "Cu", "Cu", "Cu", "Cu", "Cu", "Cu", "Cu", "Cu", "Cu", "Au", "Au", "Au", "Au", "Cu", "Cu", "Cu", "Cu", "Cu", "Cu", "Cu", "Cu", "Cu", "Au", "Cu", "Au", "Cu", "Au", "Cu", "Au", "Cu", "Cu", "Cu", "Cu", "Cu", "Cu", "Cu", "Cu"], "cartesian_positions_angstrom": [[-0.01, 0.554, -13.056], [-0.01, 4.115, -13.055], [-3.786, 0.564, -12.88], [-3.787, 4.124, -12.88], [-5.686, 2.327, -12.858], [-5.686, 5.887, -12.858], [-1.886, 2.326, -12.857], [-1.886, 5.887, -12.858], [-3.788, 2.458, -11.025], [-3.788, 6.019, -11.025], [-6.108, 4.078, -11.01], [-6.105, 0.517, -11.012], [-1.463, 0.516, -11.01], [-1.466, 4.077, -11.012], [-3.776, 4.507, -9.697], [0.004, 7.027, -9.698], [-3.763, 0.942, -9.699], [-7.561, 3.467, -9.697], [-6.185, 5.261, -9.273], [-5.18, 2.759, -9.29], [-2.387, 6.325, -9.284], [-5.174, 6.322, -9.288], [-2.376, 2.762, -9.29], [-1.377, 1.697, -9.281], [-6.189, 1.698, -9.28], [-1.379, 5.261, -9.284], [-0.002, 0.158, -8.341], [-7.56, 3.718, -8.34], [-3.785, 4.304, -8.328], [-3.775, 0.739, -8.329], [-6.26, 4.481, -8.102], [-5.083, 3.528, -8.1], [-2.477, 7.095, -8.097], [-1.307, 4.489, -8.104], [-6.257, 0.924, -8.104], [-1.301, 0.924, -8.104], [-2.483, 3.534, -8.106], [-5.078, 7.094, -8.1], [-0.006, 2.682, -6.975], [-3.779, 5.328, -6.984], [-3.774, 1.766, -6.978], [-0.006, 6.244, -6.981], [-5.035, 6.213, -6.9], [-5.037, 2.648, -6.899], [-6.301, 5.361, -6.899], [-1.259, 5.361, -6.897], [-6.303, 1.796, -6.897], [-2.523, 6.213, -6.9], [-1.26, 1.797, -6.898], [-2.519, 2.657, -6.903], [-3.782, 4.445, -5.692], [-3.777, 0.882, -5.687], [-0.004, 3.568, -5.689], [-7.555, 0.008, -5.694], [-6.303, 0.896, -5.652], [-6.303, 4.452, -5.655], [-1.259, 0.892, -5.658], [-1.256, 4.454, -5.659], [-5.034, 3.554, -5.657], [-2.525, 3.559, -5.657], [-2.525, 7.112, -5.651], [-5.035, 7.118, -5.659], [-0.002, 2.67, -4.417], [-3.779, 1.782, -4.414], [-7.559, 6.228, -4.42], [-3.776, 5.34, -4.416], [-6.3, 1.781, -4.402], [-1.26, 1.78, -4.404], [-1.26, 5.336, -4.403], [-6.297, 5.343, -4.404], [-5.037, 2.67, -4.401], [-2.519, 6.227, -4.398], [-2.523, 2.672, -4.405], [-5.033, 6.231, -4.403], [0.0, 0.0, -3.147], [-1.259, 4.451, -3.147], [0.0, 3.561, -3.147], [-1.259, 0.89, -3.147], [-5.036, 0.0, -3.147], [-6.294, 4.451, -3.147], [-5.036, 3.561, -3.147], [-6.294, 0.89, -3.147], [-2.518, 0.0, -3.147], [-3.777, 4.451, -3.147], [-2.518, 3.561, -3.147], [-3.777, 0.89, -3.147], [-6.294, 1.78, -1.888], [0.0, 6.231, -1.888], [-6.294, 5.341, -1.888], [0.0, 2.67, -1.888], [-3.777, 1.78, -1.888], [-5.036, 6.231, -1.888], [-3.777, 5.341, -1.888], [-5.036, 2.67, -1.888], [-1.259, 1.78, -1.888], [-2.518, 6.231, -1.888], [-1.259, 5.341, -1.888], [-2.518, 2.67, -1.888], [-5.036, 3.561, -0.629], [-6.294, 0.89, -0.629], [-5.036, 0.0, -0.629], [-6.294, 4.451, -0.629], [-2.518, 3.561, -0.629], [-3.777, 0.89, -0.629], [-2.518, 0.0, -0.629], [-3.777, 4.451, -0.629], [0.0, 3.561, -0.629], [-1.259, 0.89, -0.629], [0.0, 0.0, -0.629], [-1.259, 4.451, -0.629], [-3.777, 5.341, 0.629], [-5.036, 2.67, 0.629], [-3.777, 1.78, 0.629], [-5.036, 6.231, 0.629], [-1.259, 5.341, 0.629], [-2.518, 2.67, 0.629], [-1.259, 1.78, 0.629], [-2.518, 6.231, 0.629], [-6.294, 5.341, 0.629], [-7.553, 2.67, 0.629], [-6.294, 1.78, 0.629], [-7.553, 6.231, 0.629], [-2.518, 0.0, 1.888], [-3.777, 4.451, 1.888], [-2.518, 3.561, 1.888], [-3.777, 0.89, 1.888], [0.0, 0.0, 1.888], [-1.259, 4.451, 1.888], [0.0, 3.561, 1.888], [-1.259, 0.89, 1.888], [-5.036, 0.0, 1.888], [-6.294, 4.451, 1.888], [-5.036, 3.561, 1.888], [-6.294, 0.89, 1.888], [-1.259, 1.78, 3.147], [-2.518, 6.231, 3.147], [-1.259, 5.341, 3.147], [-2.518, 2.67, 3.147], [-6.294, 1.78, 3.147], [-7.553, 6.231, 3.147], [-6.294, 5.341, 3.147], [-7.553, 2.67, 3.147], [-3.777, 1.78, 3.147], [-5.036, 6.231, 3.147], [-3.777, 5.341, 3.147], [-5.036, 2.67, 3.147], [-2.516, 3.563, 4.4], [0.0, 0.004, 4.403], [-2.516, 0.003, 4.404], [-7.556, 3.566, 4.403], [-3.776, 4.448, 4.399], [-5.035, 3.565, 4.406], [-5.034, 0.005, 4.407], [-6.292, 0.89, 4.403], [-3.776, 0.892, 4.404], [-6.292, 4.449, 4.401], [-1.258, 0.89, 4.41], [-1.261, 4.451, 4.406], [-0.002, 6.23, 5.654], [-2.513, 2.673, 5.655], [-2.514, 6.231, 5.66], [-3.778, 5.336, 5.654], [-3.774, 1.78, 5.659], [-6.291, 1.781, 5.655], [-6.292, 5.339, 5.654], [-7.554, 2.671, 5.655], [-5.034, 2.671, 5.67], [-5.035, 6.231, 5.67], [-1.258, 1.782, 5.672], [-1.259, 5.337, 5.671], [-2.509, 3.559, 6.906], [-3.776, 0.894, 6.91], [-3.777, 4.453, 6.909], [-0.001, 7.12, 6.906], [-2.508, -0.0, 6.912], [-6.292, 4.454, 6.905], [-6.286, 0.895, 6.906], [-0.007, 3.56, 6.904], [-1.256, 0.888, 6.944], [-5.032, 0.013, 6.939], [-5.036, 3.574, 6.938], [-1.258, 4.448, 6.945], [-2.51, 2.654, 8.148], [-3.777, 5.359, 8.149], [-3.776, 1.802, 8.148], [0.001, 2.656, 8.145], [-6.292, 5.36, 8.147], [-0.001, 6.216, 8.148], [-2.513, 6.212, 8.152], [-6.292, 1.801, 8.149], [-5.035, 2.684, 8.226], [-1.252, 1.772, 8.237], [-5.032, 6.243, 8.227], [-1.254, 5.334, 8.234], [-7.514, 3.531, 9.35], [-3.736, 4.48, 9.35], [-2.554, 3.534, 9.354], [-2.555, 7.096, 9.354], [-3.736, 0.924, 9.352], [-6.333, 0.918, 9.351], [-6.334, 4.477, 9.353], [-7.508, 7.09, 9.349], [-5.033, 3.701, 9.586], [-1.255, 4.31, 9.587], [-1.251, 0.742, 9.585], [-5.034, 0.146, 9.583], [-7.444, 2.747, 10.52], [-3.671, 5.267, 10.518], [-2.655, 6.302, 10.526], [-3.673, 1.717, 10.517], [-7.446, 6.302, 10.518], [-6.432, 5.262, 10.531], [-2.652, 2.75, 10.532], [-6.429, 1.706, 10.525], [-5.044, 3.515, 10.972], [-5.038, 7.074, 10.97], [-1.26, 4.501, 10.973], [-1.258, 0.936, 10.972], [-7.345, 3.996, 12.421], [-3.567, 4.01, 12.421], [-7.345, 0.433, 12.42], [-3.567, 0.452, 12.42], [-1.645, 2.253, 12.45], [-1.648, 5.814, 12.451], [-5.421, 5.758, 12.45], [-5.424, 2.198, 12.45], [-7.368, 2.225, 14.326], [-3.591, 5.788, 14.327], [-3.592, 2.227, 14.327], [-7.369, 5.786, 14.326], [-1.716, 0.438, 14.344], [-5.492, 4.016, 14.342], [-1.716, 3.998, 14.344], [-5.492, 0.455, 14.342], [-3.603, 0.45, 16.255], [-1.708, 2.224, 16.254], [-7.379, 0.448, 16.255], [-5.488, 2.232, 16.253], [-3.603, 4.01, 16.255], [-1.708, 5.784, 16.254], [-7.379, 4.008, 16.255], [-5.488, 5.792, 16.254], [-3.602, 2.228, 18.167], [-1.71, 0.447, 18.175], [-7.379, 2.229, 18.189], [-5.494, 0.449, 18.175], [-3.602, 5.789, 18.167], [-1.71, 4.008, 18.175], [-7.379, 5.789, 18.188], [-5.494, 4.009, 18.175], [-3.603, 0.449, 20.064], [-1.703, 2.228, 20.107], [-7.379, 0.452, 20.103], [-5.506, 2.228, 20.107], [-3.603, 4.009, 20.064], [-1.703, 5.789, 20.107], [-7.379, 4.012, 20.103], [-5.506, 5.789, 20.107]]}, "structure_relaxed_in_r2scan": {"lattice_angstrom": [[0.0, 7.121, 0.0], [-7.553, 0.0, 0.0], [-3.658, 1.717, 34.992]], "species": ["Cu", "Cu", "Cu", "Cu", "Au", "Au", "Au", "Au", "Cu", "Cu", "Cu", "Cu", "Cu", "Cu", "O", "O", "O", "O", "O", "O", "O", "O", "O", "O", "O", "O", "C", "C", "C", "C", "C", "C", "C", "C", "C", "C", "C", "C", "C", "C", "C", "C", "C", "C", "C", "C", "C", "C", "C", "C", "C", "C", "C", "C", "C", "C", "C", "C", "C", "C", "C", "C", "C", "C", "C", "C", "C", "C", "C", "C", "C", "C", "C", "C", "C", "C", "C", "C", "C", "C", "C", "C", "C", "C", "C", "C", "C", "C", "C", "C", "C", "C", "C", "C", "C", "C", "C", "C", "C", "C", "C", "C", "C", "C", "C", "C", "C", "C", "C", "C", "C", "C", "C", "C", "C", "C", "C", "C", "C", "C", "C", "C", "C", "C", "C", "C", "C", "C", "C", "C", "C", "C", "C", "C", "C", "C", "C", "C", "C", "C", "C", "C", "C", "C", "C", "C", "C", "C", "C", "C", "C", "C", "C", "C", "C", "C", "C", "C", "C", "C", "C", "C", "C", "C", "C", "C", "C", "C", "C", "C", "C", "C", "C", "C", "C", "C", "C", "C", "C", "C", "C", "C", "C", "C", "C", "C", "C", "C", "C", "C", "C", "C", "C", "C", "C", "C", "C", "C", "C", "C", "C", "C", "C", "C", "C", "C", "O", "O", "O", "O", "O", "O", "O", "O", "O", "O", "O", "O", "Cu", "Cu", "Cu", "Cu", "Cu", "Cu", "Cu", "Cu", "Cu", "Cu", "Cu", "Cu", "Au", "Au", "Au", "Au", "Cu", "Cu", "Cu", "Cu", "Cu", "Cu", "Cu", "Cu", "Cu", "Au", "Cu", "Au", "Cu", "Au", "Cu", "Au", "Cu", "Cu", "Cu", "Cu", "Cu", "Cu", "Cu", "Cu"], "cartesian_positions_angstrom": [[0.006, 0.514, -13.07], [0.005, 4.074, -13.069], [-3.772, 0.523, -12.897], [-3.771, 4.083, -12.896], [-5.666, 2.288, -12.885], [-5.666, 5.849, -12.884], [-1.878, 2.289, -12.885], [-1.878, 5.85, -12.885], [-3.772, 2.389, -11.067], [-3.771, 5.951, -11.066], [-6.083, 4.051, -11.051], [-6.083, 0.49, -11.051], [-1.464, 0.498, -11.052], [-1.466, 4.058, -11.05], [-3.777, 4.484, -9.706], [0.0, 7.044, -9.708], [-3.776, 0.922, -9.704], [-7.551, 3.485, -9.707], [-6.19, 5.279, -9.272], [-5.164, 2.739, -9.273], [-2.389, 6.298, -9.273], [-5.162, 6.296, -9.274], [-2.391, 2.737, -9.272], [-1.366, 1.718, -9.271], [-6.187, 1.717, -9.269], [-1.364, 5.278, -9.267], [-0.002, 0.168, -8.355], [-7.551, 3.729, -8.354], [-3.775, 4.286, -8.341], [-3.778, 0.73, -8.339], [-6.251, 4.49, -8.108], [-5.082, 3.527, -8.105], [-2.473, 7.087, -8.106], [-1.299, 4.487, -8.104], [-6.253, 0.926, -8.105], [-1.303, 0.928, -8.108], [-2.47, 3.525, -8.102], [-5.081, 7.085, -8.105], [-0.002, 2.676, -6.97], [-3.773, 5.331, -6.976], [-3.781, 1.773, -6.972], [0.002, 6.238, -6.971], [-5.032, 6.212, -6.895], [-5.037, 2.656, -6.894], [-6.296, 5.355, -6.894], [-1.255, 5.359, -6.893], [-6.298, 1.797, -6.894], [-2.518, 6.216, -6.896], [-1.257, 1.794, -6.894], [-2.52, 2.65, -6.892], [-3.777, 4.444, -5.688], [-3.778, 0.882, -5.688], [-0.003, 3.569, -5.686], [-7.552, 0.007, -5.685], [-6.296, 0.892, -5.656], [-6.3, 4.452, -5.654], [-1.256, 0.89, -5.656], [-1.259, 4.453, -5.656], [-5.033, 3.561, -5.657], [-2.523, 3.557, -5.654], [-2.522, 7.118, -5.655], [-5.032, 7.116, -5.656], [-0.001, 2.668, -4.414], [-3.776, 1.779, -4.415], [-7.551, 6.228, -4.413], [-3.776, 5.341, -4.415], [-6.295, 1.78, -4.402], [-1.258, 1.777, -4.403], [-1.257, 5.34, -4.402], [-6.293, 5.339, -4.402], [-5.033, 2.671, -4.404], [-2.518, 6.231, -4.401], [-2.518, 2.669, -4.401], [-5.034, 6.23, -4.401], [0.0, 0.0, -3.147], [-1.259, 4.451, -3.147], [0.0, 3.561, -3.147], [-1.259, 0.89, -3.147], [-5.036, 0.0, -3.147], [-6.294, 4.451, -3.147], [-5.036, 3.561, -3.147], [-6.294, 0.89, -3.147], [-2.518, 0.0, -3.147], [-3.777, 4.451, -3.147], [-2.518, 3.561, -3.147], [-3.777, 0.89, -3.147], [-6.294, 1.78, -1.888], [0.0, 6.231, -1.888], [-6.294, 5.341, -1.888], [0.0, 2.67, -1.888], [-3.777, 1.78, -1.888], [-5.036, 6.231, -1.888], [-3.777, 5.341, -1.888], [-5.036, 2.67, -1.888], [-1.259, 1.78, -1.888], [-2.518, 6.231, -1.888], [-1.259, 5.341, -1.888], [-2.518, 2.67, -1.888], [-5.036, 3.561, -0.629], [-6.294, 0.89, -0.629], [-5.036, 0.0, -0.629], [-6.294, 4.451, -0.629], [-2.518, 3.561, -0.629], [-3.777, 0.89, -0.629], [-2.518, 0.0, -0.629], [-3.777, 4.451, -0.629], [0.0, 3.561, -0.629], [-1.259, 0.89, -0.629], [0.0, 0.0, -0.629], [-1.259, 4.451, -0.629], [-3.777, 5.341, 0.629], [-5.036, 2.67, 0.629], [-3.777, 1.78, 0.629], [-5.036, 6.231, 0.629], [-1.259, 5.341, 0.629], [-2.518, 2.67, 0.629], [-1.259, 1.78, 0.629], [-2.518, 6.231, 0.629], [-6.294, 5.341, 0.629], [-7.553, 2.67, 0.629], [-6.294, 1.78, 0.629], [-7.553, 6.231, 0.629], [-2.518, 0.0, 1.888], [-3.777, 4.451, 1.888], [-2.518, 3.561, 1.888], [-3.777, 0.89, 1.888], [0.0, 0.0, 1.888], [-1.259, 4.451, 1.888], [0.0, 3.561, 1.888], [-1.259, 0.89, 1.888], [-5.036, 0.0, 1.888], [-6.294, 4.451, 1.888], [-5.036, 3.561, 1.888], [-6.294, 0.89, 1.888], [-1.259, 1.78, 3.147], [-2.518, 6.231, 3.147], [-1.259, 5.341, 3.147], [-2.518, 2.67, 3.147], [-6.294, 1.78, 3.147], [-7.553, 6.231, 3.147], [-6.294, 5.341, 3.147], [-7.553, 2.67, 3.147], [-3.777, 1.78, 3.147], [-5.036, 6.231, 3.147], [-3.777, 5.341, 3.147], [-5.036, 2.67, 3.147], [-2.517, 3.56, 4.404], [0.001, 0.0, 4.403], [-2.517, -0.0, 4.404], [-7.552, 3.561, 4.404], [-3.776, 4.452, 4.406], [-5.035, 3.562, 4.408], [-5.034, 0.002, 4.41], [-6.293, 0.892, 4.404], [-3.775, 0.892, 4.405], [-6.293, 4.453, 4.405], [-1.258, 0.889, 4.409], [-1.259, 4.45, 4.409], [0.001, 6.233, 5.66], [-2.516, 2.67, 5.66], [-2.514, 6.233, 5.66], [-3.776, 5.343, 5.661], [-3.778, 1.781, 5.662], [-6.293, 1.779, 5.661], [-6.292, 5.341, 5.662], [-7.553, 2.671, 5.66], [-5.036, 2.671, 5.673], [-5.035, 6.232, 5.675], [-1.258, 1.78, 5.674], [-1.258, 5.342, 5.673], [-2.511, 3.558, 6.914], [-3.779, 0.892, 6.915], [-3.778, 4.453, 6.913], [-0.002, 7.119, 6.915], [-2.513, -0.002, 6.915], [-6.289, 4.452, 6.915], [-6.288, 0.892, 6.915], [-0.003, 3.56, 6.914], [-1.258, 0.882, 6.946], [-5.033, 0.007, 6.948], [-5.034, 3.568, 6.947], [-1.258, 4.445, 6.945], [-2.514, 2.654, 8.155], [-3.778, 5.355, 8.152], [-3.778, 1.795, 8.153], [0.0, 2.656, 8.152], [-6.291, 5.357, 8.155], [-0.001, 6.216, 8.154], [-2.515, 6.216, 8.157], [-6.29, 1.796, 8.154], [-5.033, 2.679, 8.235], [-1.256, 1.772, 8.232], [-5.033, 6.238, 8.234], [-1.257, 5.334, 8.232], [-7.508, 3.526, 9.364], [-3.73, 4.488, 9.365], [-2.559, 3.53, 9.365], [-2.558, 7.092, 9.369], [-3.733, 0.928, 9.367], [-6.335, 0.923, 9.366], [-6.335, 4.484, 9.368], [-7.507, 7.087, 9.364], [-5.03, 3.72, 9.602], [-1.257, 4.295, 9.602], [-1.253, 0.734, 9.602], [-5.034, 0.157, 9.602], [-7.446, 2.733, 10.519], [-3.671, 5.282, 10.519], [-2.643, 6.298, 10.53], [-3.672, 1.724, 10.521], [-7.448, 6.294, 10.518], [-6.42, 5.278, 10.53], [-2.641, 2.738, 10.528], [-6.418, 1.717, 10.528], [-5.04, 3.518, 10.975], [-5.038, 7.079, 10.975], [-1.262, 4.493, 10.975], [-1.261, 0.931, 10.975], [-7.4, 4.001, 12.492], [-3.624, 4.014, 12.49], [-7.4, 0.44, 12.492], [-3.623, 0.453, 12.491], [-1.706, 2.229, 12.493], [-1.706, 5.79, 12.494], [-5.485, 5.786, 12.496], [-5.485, 2.225, 12.495], [-7.42, 2.228, 14.342], [-3.643, 5.786, 14.339], [-3.643, 2.226, 14.339], [-7.42, 5.789, 14.342], [-1.765, 0.433, 14.397], [-5.545, 4.021, 14.398], [-1.765, 3.994, 14.397], [-5.545, 0.46, 14.398], [-3.653, 0.447, 16.301], [-1.753, 2.221, 16.313], [-7.431, 0.445, 16.309], [-5.532, 2.234, 16.313], [-3.653, 4.008, 16.301], [-1.753, 5.782, 16.313], [-7.431, 4.005, 16.309], [-5.532, 5.795, 16.313], [-3.649, 2.228, 18.229], [-1.763, 0.446, 18.23], [-7.426, 2.229, 18.252], [-5.541, 0.452, 18.228], [-3.649, 5.789, 18.229], [-1.763, 4.007, 18.23], [-7.426, 5.79, 18.252], [-5.541, 4.012, 18.228], [-3.653, 0.445, 20.113], [-1.745, 2.225, 20.17], [-7.429, 0.452, 20.144], [-5.554, 2.229, 20.169], [-3.653, 4.006, 20.113], [-1.745, 5.786, 20.17], [-7.429, 4.012, 20.144], [-5.554, 5.79, 20.169]]}}], "run_times": ["structure search with the learned potential PET-MAD, 4 runs (172 to 258 atoms): 1,041 to 1,972 s each on 16 vCPUs (AMD EPYC, Intel Xeon).", "r²SCAN relaxation in our DFT code (258 atoms): 570 s on 16 vCPUs (AMD EPYC).", "r²SCAN single point in our DFT code (258 atoms): 1,883 s on 16 vCPUs (Intel Xeon)."]}